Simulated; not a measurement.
{"formula": "KFeGe2O6", "space_group": "C2/c", "property": "effective masses", "method": {"name": "r²SCAN+U without spin–orbit coupling or phonons, as the bare bands' conductivity masses, averaged over each edge's carriers at 300 K", "program": "The DFT code and BoltzTraP2 26.3.1"}, "notes": ["A carrier's mass is the harmonic mean over directions.", "The distance to the next band is the least at one k-point, among the states within 0.1 eV of the edge.", "The moments are held in their order, which a real crystal may have lost at 300 K. Another order, even of nearly the same energy, can halve or double a heavy mass.", "Values are capped at 50 mₑ. A heavier mass is only rough, and the interpolation's noise can make it far too light.", "These masses can depend strongly on the U, and with the same U two codes differed by a quarter in one of our tests. Real carriers in such a crystal may hop as small polarons, which are left out.", "The remaining notes are on the crystal's structure and ground state.", "In our tests on oxides, the gap in r²SCAN with a U missed measured ones by 0.5 eV on average, and was about as often too wide as too narrow.", "r²SCAN+U can choose the wrong magnetic order, or give one to a crystal that really has none."], "caution": "Some of these results are doubtful; see the notes after them.", "structure": {"cell": {"a": 10.125, "b": 9.255, "c": 5.563, "beta": 105.64}, "sites": [["K", "4e", 0, 0.194, 0.25], ["Fe", "4e", 0, 0.5995, 0.25], ["Ge", "8f", 0.2166, 0.092, 0.8058], ["O", "8f", 0.105, 0.4329, 0.1155], ["O", "8f", 0.1471, 0.0111, 0.0308], ["O", "8f", 0.1466, 0.2629, 0.7341]], "relaxed_in": "r²SCAN+U (U = 2.5 eV on Fe)", "starting_structure": "a calculated one from the Open Quantum Materials Database"}, "values": {"electron_mass_mₑ": 44, "electron_masses_by_direction_mₑ": {"at 13° from the normal to the bc plane": 22, "at 13° from c": 48, "along b": "over 50"}, "electron_density_of_states_mass_mₑ": 20, "effective_density_of_conduction_states_at_300_K_per_cm3": 2.2e+21, "distance_to_the_next_conduction_band_of_its_spin_eV": 0.0, "hole_mass_mₑ": 7.4, "hole_masses_by_direction_mₑ": {"along b": 5.4, "at 10° from a": 5.6, "at 10° from the normal to the ab plane": 23}, "hole_density_of_states_mass_mₑ": 8.8, "effective_density_of_valence_states_at_300_K_per_cm3": 6.5e+20, "distance_to_the_next_valence_band_of_its_spin_eV": 0.0}, "ground_state": {"method": "r²SCAN+U", "program": "dft", "energy_above_hull_meV_per_atom": 23, "magnetic_order": "antiferromagnetic"}, "notes_on_the_results": {"notes": ["Electrons: 22.1 mₑ at 13° from the normal to the bc plane, 48.4 at 13° from c and 490 along b, with a harmonic mean of 44.1. Their density-of-states mass, with all bands and valleys, is 19.8 mₑ. At the edge's own wavevector, the next band of its spin lies 0.04 eV higher. Among the states within 0.1 eV of the edge, that vertical distance falls to zero.", "The magnetic cell is twice as large as the crystal's primitive cell. That folds the bands, so the next band can be the same one, brought from another wavevector."], "on_the_method": {"known_error": "We have no test on magnets or on bands as narrow as its electrons' and holes', whose masses depend strongly on the functional and the U, and whose real carriers often hop as small polarons."}}, "run_times": {"this_property": ["r²SCAN+U single point with band energies, 8 runs (40 atoms, 84 k-points, spin-polarised): from 35 s (bands at 2 k-points) to 4.2 min (bands at 160 k-points) on 16 vCPUs (Intel Xeon), summing to 21 min.", "BoltzTraP2, band interpolation and Boltzmann transport (40 atoms, 32 bands, 502 irreducible k-points): 10 s on 4 vCPUs (Intel Xeon).", "Together these used 5.6 vCPU-hours."]}}